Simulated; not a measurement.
{"formula": "CH4N4O2", "space_group": "Fdd2", "property": "effective masses", "method": {"name": "r²SCAN+rVV10 without spin–orbit coupling or phonons, as the bare bands' conductivity masses, averaged over each edge's carriers at 300 K", "program": "The DFT code and BoltzTraP2 26.3.1"}, "notes": ["A carrier's mass is the harmonic mean over directions.", "The distance to the next band is the least at one k-point, among the states within 0.1 eV of the edge.", "Coordinates of k are in the reciprocal axes of the conventional cell.", "The remaining notes are on the crystal's structure and ground state.", "In a crystal of molecules, the gap in r²SCAN+rVV10 was typically 35 to 45% narrower than by G₀W₀ in our tests."], "structure": {"cell": {"a": 17.434, "b": 24.786, "c": 3.402}, "sites": [["C", "16b", 0.0502, 0.1326, 0], ["H", "16b", 0.0121, 0.3021, 0.6625], ["H", "16b", 0.0115, 0.0578, 0.1446], ["H", "16b", 0.0531, 0.3652, 0.7758], ["H", "16b", 0.0989, 0.0591, 0.8966], ["O", "16b", 0.0729, 0.2409, 0.9751], ["O", "16b", 0.0726, 0.4767, 0.8991], ["N", "16b", 0.0108, 0.3428, 0.6474], ["N", "16b", 0.053, 0.0791, 0.004], ["N", "16b", 0.1131, 0.1557, 0.8292], ["N", "16b", 0.1198, 0.209, 0.8197]], "relaxed_in": "r²SCAN+rVV10", "starting_structure": "a measured one from the Crystallography Open Database"}, "values": {"electron_mass_mₑ": 7.8, "electron_masses_by_direction_mₑ": {"along c": 6.8, "along b": 7.0, "along a": 10}, "electron_density_of_states_mass_mₑ": 7.8, "effective_density_of_conduction_states_at_300_K_per_cm3": 5.4e+20, "conduction_bottom_at": "near k = (0, 0, 0.49)", "distance_to_the_next_conduction_band_eV": 0.0, "hole_mass_mₑ": 4.8, "hole_masses_by_direction_mₑ": {"along c": 2.4, "along a": 6.7, "along b": 16}, "hole_density_of_states_mass_mₑ": 5.3, "effective_density_of_valence_states_at_300_K_per_cm3": 3e+20, "valence_top_at": "Γ", "distance_to_the_next_valence_band_eV": 0.0}, "ground_state": {"method": "r²SCAN+rVV10", "program": "dft", "energy_above_hull_meV_per_atom": 365, "magnetic_order": "none"}, "notes_on_the_results": {"notes": ["The remaining notes are on the crystal's structure and ground state.", "Its volume ends 6% smaller than in the measured structure from which it began. The calculation leaves out thermal and zero-point expansion."], "on_the_method": {"known_error": "We have no test on crystals of molecules or on bands as narrow as its electrons' and holes', whose masses depend strongly on the functional, and whose real carriers often hop as small polarons."}}, "run_times": {"this_property": ["r²SCAN+rVV10 single point with band energies, 6 runs (44 atoms, 40 k-points): from 6 s (bands at 1 k-point) to 71 s (bands at 320 k-points) on 16 vCPUs, summing to 3.1 min.", "BoltzTraP2, band interpolation and Boltzmann transport (44 atoms, 10 bands, 134 irreducible k-points): 5 s on 4 vCPUs (AMD EPYC).", "Together these used 50 vCPU-minutes."]}}